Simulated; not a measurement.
{"formula": "LaYInSn", "space_group": "Amm2", "property": "magnetic moments under pressure", "method": {"name": "r²SCAN, from cells of slightly less and more volume with the shape and atoms relaxed, at 0 K", "program": "dft", "known_error": "In our tests of r²SCAN on three strongly magnetic metals, the net moment's fall with pressure was within 12% of the measured one in two of them, but three times too small in YFe₂, and in 29 crystals whose d ln m/d ln V was 1 or more, another meta-GGA found no magnetic order in half, and typically differed by a factor of two in the rest."}, "notes": ["The values leave out spin–orbit coupling."], "caution": "The crystal's structure or ground state is in some doubt; see the notes after the results.", "values": {"log_moment_slope_with_log_volume": -0.47, "hydrostatic_bulk_modulus_GPa": 59.6}, "structure": {"cell": {"a": 4.411, "b": 4.682, "c": 11.765}, "sites": [["La", "2a", 0, 0, 0], ["Y", "2b", 0.5, 0, 0.275], ["In", "2b", 0.5, 0, 0.5576], ["Sn", "2a", 0, 0, 0.7234]], "relaxed_in": "r²SCAN", "starting_structure": "a calculated one from the Alexandria database"}, "ground_state": {"method": "r²SCAN", "program": "dft", "energy_above_hull_meV_per_atom": 64, "magnetic_order": "ferromagnetic", "kind_of_order_is_decided_in_this_method": false}, "notes_on_the_results": {"notes": ["With 2% less and more volume (steps of 0.02 in ln V), and the shape and atoms relaxed, in the same magnetic order, the pressure changes by +1.24 and −1.14 GPa, which is a bulk modulus of 59.6 GPa. Each 1% of volume changes a by 0.33%, b by 0.37% and c by 0.31%.", "The integral of the spin density's size, which is 0.17 μB per atom, changes by +0.91% when squeezed and by −0.98% when stretched, so d ln m/d ln V is −0.47. The net moment changes by +0.007 and −0.007 μB per formula unit.", "The remaining notes are on the crystal's structure and ground state.", "The magnetic order is undecided, since a rougher run with opposed spins, which are slight within the atomic spheres, ended near or below parallel spins and wasn't followed up. DFT often gives a metal weak moments that the real one lacks, so this one's may not be real."]}, "run_times": {"this_property": ["r²SCAN relaxation in a fixed cell, 6 runs (4 atoms, 1,760 k-points, spin-polarised): from 66 s (1 step) to 2.5 min (5 steps) on 16 vCPUs (Intel Xeon), summing to 10 min."]}}